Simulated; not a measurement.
{"material": "amorphous Hf₇₃Lu₁₆Al₁₁ oxynitride with 50% N", "nominal_atomic_percent": {"Al": 4.41, "Hf": 29.29, "Lu": 6.42, "N": 29.94, "O": 29.94}, "how_its_cells_were_made": "The learned potential PET-MAD-S 1.6 cooled 6 melts of about 98 atoms (starting temperature 4100 to 4400 K) at 91 to 98 K/ps, with its pressure corrected to DFT's, to 45% of their starting temperature, and then to 300 K in a few ps. VASP, in r²SCAN+rVV10 without spin, then relaxed each glass's atoms and volume at 0 K. Springs kept the hot anions from pairing. So fast a quench leaves more disorder than a real glass has, and the composition may really crystallise or unmix.", "cell": "Number 4 of 6. One cell's values scatter about the glass's.", "atoms_in_the_cell": {"Al": 4, "Hf": 30, "Lu": 6, "N": 30, "O": 30}, "structure": {"method": "A learned potential's quench, last relaxed in r²SCAN+rVV10 by our DFT code.", "cubic_cell_side_angstrom": 10.958, "positions_angstrom": {"Al": [[2.51, 3.4, 2.96], [10.35, 9.66, 2.57], [8.0, 7.7, 9.27], [5.56, 1.18, 7.79]], "Hf": [[10.12, 7.22, 0.49], [2.46, 2.91, 7.05], [10.89, 2.62, 9.13], [1.81, 5.41, 0.48], [7.73, 4.74, 4.35], [2.76, 8.3, 6.75], [7.72, 10.36, 6.11], [5.33, 1.96, 4.5], [6.92, 1.68, 10.82], [4.44, 10.91, 1.3], [1.94, 8.1, 3.11], [10.57, 5.58, 3.47], [10.83, 0.16, 6.5], [8.25, 1.0, 3.49], [7.7, 7.89, 3.64], [6.51, 6.87, 7.0], [4.65, 7.34, 1.86], [7.35, 5.67, 1.25], [2.26, 0.16, 4.63], [1.12, 5.86, 8.55], [4.73, 6.56, 9.72], [5.3, 9.67, 9.19], [9.88, 10.62, 10.1], [5.22, 3.94, 7.46], [4.94, 3.86, 1.59], [4.59, 5.52, 4.76], [9.79, 3.58, 0.83], [3.13, 2.28, 10.44], [7.52, 9.66, 1.2], [10.86, 2.52, 4.39]], "Lu": [[0.96, 0.93, 1.42], [5.13, 9.54, 4.35], [2.17, 8.5, 10.86], [7.81, 4.39, 9.32], [2.29, 10.71, 8.71], [10.17, 7.49, 6.17]], "N": [[5.97, 8.95, 2.47], [2.58, 6.86, 1.5], [5.33, 5.75, 0.61], [6.31, 4.96, 5.86], [8.66, 9.75, 3.25], [9.89, 4.22, 9.74], [8.73, 8.98, 10.38], [7.43, 3.68, 0.42], [1.31, 1.74, 5.75], [0.58, 6.98, 10.14], [4.98, 2.02, 0.72], [6.61, 0.31, 4.66], [4.25, 3.68, 3.59], [0.69, 2.54, 0.05], [6.26, 7.94, 8.76], [6.01, 5.43, 8.52], [6.31, 5.97, 3.19], [8.89, 6.56, 4.57], [9.48, 1.09, 5.19], [0.28, 8.31, 1.76], [1.18, 7.14, 7.05], [6.05, 10.53, 10.94], [6.59, 10.65, 7.7], [1.73, 10.22, 6.6], [10.81, 5.36, 1.37], [4.67, 2.02, 6.39], [2.95, 3.74, 1.14], [2.86, 5.76, 9.58], [2.79, 0.35, 0.22], [3.41, 8.82, 8.63]], "O": [[8.55, 7.04, 7.67], [3.24, 9.33, 2.07], [8.72, 4.72, 2.48], [10.14, 10.75, 1.14], [8.16, 6.31, 10.4], [7.57, 0.77, 1.59], [8.22, 7.53, 1.68], [3.75, 7.0, 3.7], [0.78, 10.29, 3.55], [3.54, 4.56, 6.32], [1.87, 1.82, 8.69], [6.5, 2.55, 8.63], [4.14, 0.49, 3.61], [8.94, 1.54, 10.26], [1.15, 4.23, 3.72], [9.74, 4.11, 4.82], [4.31, 0.63, 8.91], [1.79, 1.78, 3.19], [0.87, 3.95, 7.72], [4.47, 8.26, 10.95], [4.6, 7.24, 6.23], [10.0, 2.16, 2.54], [7.1, 2.79, 3.8], [3.04, 9.18, 4.76], [0.62, 7.1, 4.32], [6.87, 8.57, 5.47], [10.34, 0.74, 8.29], [0.73, 9.92, 9.93], [9.6, 9.5, 6.44], [3.78, 3.33, 8.74]]}}, "density": {"method": "The volume that VASP's r²SCAN+rVV10 gave after the learned potential's quench.", "known_error": "It was 4% from the measured density (root mean square) in 45 oxide glasses and dense films.", "g_per_cm3": 9.35}, "thermal_conductivity": {"method": "Calculated by the harmonic theory of Allen and Feldman, in r²SCAN+rVV10 without spin, by our plane-wave PAW DFT code. That relaxed the cell's atoms again at its volume, to 0.003 eV/Å, and found its force constants by perturbation theory, at 500 eV and Γ. They were interpolated to 4×4×4 wavevectors, with the long-ranged forces of the Born charges. A mode's diffusivity sums its couplings to the others by the heat flux, and we gave that sum's delta function a Gaussian's standard deviation of 1.1 meV, which is four spacings of the lower half of the modes. The modes have Bose–Einstein statistics, and the structure is frozen at every temperature. Anharmonicity, the long free paths of sound waves, any electrons' heat and a film's interfaces are left out.", "known_error": "It usually reads low, and it failed its check on films. For about 55 bulk oxide glasses at room temperature, it gave a median 0.8 of the measured value, and 0.65 to 1.1 for eight in ten. About a quarter of those were measured as diffusivities, which we multiplied by our own heat capacities. For 19 oxide and nitride films the median was 0.8 too, but that range was 0.5 to 1.6, and it predicted the changes between one laboratory's films no better than assuming none. In–Zn and In–Ga–Zn oxides read 0.45 to 0.75, and no oxide of Hf or Zr could be checked. Other temperatures are nearly unchecked, and the cold values can be much lower still, as Si₃N₄'s was at 100 K.", "at_300_k_w_per_m_k": 0.765, "along_x_y_and_z_at_300_k_w_per_m_k": [0.797, 0.759, 0.74], "by_temperature_w_per_m_k": {"100 K": 0.395, "150 K": 0.526, "200 K": 0.629, "250 K": 0.707, "300 K": 0.765, "400 K": 0.839, "500 K": 0.881, "600 K": 0.906}}, "dielectric_response": {"method": "Perturbation theory in r²SCAN+rVV10 by our DFT code, on a shifted 2×2×2 mesh, with the ions' part from the harmonic modes at Γ. One soft mode can dominate that part in a cell.", "known_error": "These weren't themselves checked against measurements. In 356 oxide cells both constants were a median 2% above those of a method in VASP, whose static constant erred by about 25% against measured oxides. That one was 1.6 to 1.8 times too high for five of nine films with much La or Zr, and only 0.4 to 0.6 of the four highest measured constants, those of Nb₂O₅, SrTa₂O₆, LaLuO₃ and a bismuth borate.", "electronic_dielectric_constant": 5.61, "static_dielectric_constant": 26.8, "mean_born_charges_e": {"Al": 2.76, "Hf": 4.72, "Lu": 3.65, "N": -3.17, "O": -2.65}}, "run_times": ["r²SCAN+rVV10 relaxation, perturbation theory with a field and Allen–Feldman sums in our DFT code (100 atoms): 992 s on 16 vCPUs (AMD EPYC)."]}